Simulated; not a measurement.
{"formula": "Si", "space_group": "Fd-3m", "property": "point defect", "of": {"defect": "Au on Si's site"}, "method": {"name": "HSE06 supercell at one k-point, with the atoms relaxed from where r²SCAN left them after a search in PBEsol, and corrected for its size, with r²SCAN's changes of energy in a larger supercell of 128 atoms", "program": "VASP 6.6.1, with our DFT code for the band gap and the permittivities, and pydefect 0.10.1 for the correction", "known_error": "This sort of defect wasn't checked systematically, but donors' levels deeper than 0.1 eV were 0.3 eV from measured ones on average, and anion vacancies' 0.5 eV; those tests had no larger supercell and no relaxation in the hybrid. This method failed a later check on impurities of many sorts, though it would have passed without the cases in Ge. It missed 11 of 52 measured levels, and we allowed at most a fifth. With each missed one put at a band edge, it was off by 17% of the gap on average, and a guess of mid-gap by 24%. That leaves out 54 more, which it hadn't settled or hadn't been run for. Of the 33 in hosts other than Ge it missed 2, and was off by 9%, against that guess's 24%."}, "notes": ["Where Au has a partly filled d or f shell, its levels are less sure, since its starting structures and spins are r²SCAN's, and a hybrid too can misplace such a shell.", "Only the nearest neighbours are listed, so longer bonds may be left out."], "values": {"host_band_gap_eV": 1.15}, "structure": {"origin_choice": 2, "cell": {"a": 5.444}, "sites": [["Si", "8a", 0.125, 0.125, 0.125]], "relaxed_in": "r²SCAN", "starting_structure": "a measured one from the Crystallography Open Database"}, "ground_state": {"method": "r²SCAN", "program": "our DFT code", "energy_above_hull_meV_per_atom": 0, "magnetic_order": "none"}, "notes_on_the_results": {"notes": ["Charges from +1 to −3 were calculated, in a supercell of 54 atoms whose images lie 11.5 Å apart. There, at one mean-value k-point, away from Γ, VASP relaxed 16 defect structures with PBEsol, and then, with r²SCAN, the best at each charge that the defect held. A relaxation stops, often at its first step in the second functional, once it is predicted to gain under 4 meV more in the first or 8 meV in the second, and that gain is counted. One that runs out of steps may have up to 50 meV left. The size correction (after Kumagai and Oba) uses a static permittivity of 11.7.", "VASP then relaxed the perfect cell and five of the defect's structures in HSE06, on the same lattice. The perfect cell's atoms hardly moved. The valence-band top is the perfect cell's highest level, moved by r²SCAN's step from its k-point to the true top, and the gap of 1.1 eV is HSE06's by our DFT code.", "With r²SCAN, VASP also relaxed the states that are stable or nearly so in a larger supercell, of 128 atoms whose images lie 15.4 Å apart, and corrected them likewise. That changed their energies by +0.21 eV at +1, +0.22 eV at 0, +0.21 eV at −1 and +0.04 eV at −2. HSE06 wasn't run in that cell, and its energies at those charges are given the same changes.", "As the Fermi level rises through the gap, the defect's charge goes from +1 to 0, then −1. (+1/0) lies 0.44 eV above the valence-band top and 0.70 eV below the conduction-band bottom. (0/−1) lies 0.77 eV above the valence-band top and 0.38 eV below the conduction-band bottom.", "Counting from the valence-band top, the study from r²SCAN's energies, in the same gap, has (+1/0) at 0.45 eV; (0/−1) at 0.80 eV.", "At a charge of −1, it has 4 Si at 2.37 to 2.40 Å, where Si had 4 Si at 2.36 Å. At a charge of 0, with one unpaired electron and 42% of the atoms' spin on one Au and one Si, it has 4 Si at 2.38 to 2.46 Å, where Si had 4 Si at 2.36 Å. At a charge of +1, it has 4 Si at 2.39 to 2.51 Å, where Si had 4 Si at 2.36 Å.", "The defect's own relaxation in HSE06 gained 0.02 eV at +1, 0.01 eV at 0, 0.01 eV at −1, 0.01 eV at −2 and 0.03 eV at −3.", "At a charge of +1 the defect can capture an electron from the conduction-band bottom, which frees 0.70 eV. The atoms then move, by 1.6 amu^½ Å in mass-weighted distance, and give 0.17 eV to phonons, so the emission peaks at 0.53 eV. By the forces that set off that motion, the phonons' mean energy is 40 meV, and so the Huang–Rhys factor is 4.3. That makes the band 0.19 eV wide at half its height in the cold, and 0.24 eV at 300 K. The two states' parabolas cross 0.41 eV up, which is the classical barrier to capture without light. Any error in HSE06's gap passes into these energies. Stiff modes rule the phonons' mean energy, so the Huang–Rhys factor is a lower bound. In our one test, HSE06 put the emission of C in GaN 0.6 eV too low.", "The remaining notes are on the crystal's structure and ground state.", "At its size, the gap in r²SCAN is typically 20 to 40% too narrow, by our tests, and can be under half the real one."]}, "run_times": {"this_property": ["Our DFT code, r²SCAN single point (2 atoms, 6×6×6 k-mesh): 5 s on 4 vCPUs (Intel Xeon).", "Our DFT code, HSE06 single point with band energies (2 atoms, 7×7×7 k-mesh, bands at 3 k-points): 4 s on 16 vCPUs (Intel Xeon).", "Our DFT code, r²SCAN single point with band energies (2 atoms, 432 k-points, bands at 4 k-points): 5 s on 4 vCPUs (Intel Xeon).", "Our DFT code, r²SCAN DFPT Γ-point phonons, permittivity and Born charges with their ground state (2 atoms, 7×7×7 k-mesh, 12×12×12 k-mesh for the density and further k-points of its own for the field's response): 14 s on 4 vCPUs (Intel Xeon).", "pydefect, finite-size charge corrections, 25 runs: 2 to 3 s each on 4 vCPUs, summing to 52 s.", "Its runs, timed or not, include those on the perfect crystal, and the semilocal search for the defect's structures."]}}